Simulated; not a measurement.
{"formula": "Ba2NiPoO6", "space_group": "C2/m", "property": "magnetic ordering temperature, exchange couplings and magnons", "method": {"name": "r²SCAN+U (U = 2.4 eV on Ni) fit to collinear orders' energies, with a classical Monte Carlo", "program": "The DFT code and UppASD 6.0.2", "known_error": "On oxides and fluorides with a U it was mostly too low, and came within a quarter of the measured ordering temperature for 7 of 9 in our first test but only 1 of 11 in a second, where it gave 0.1 to 2 times the measured one, and it was far too high for a ferromagnetic iodide."}, "notes": ["These values belong to the calculated collinear order, which may well not be the real one, and another order would have others.", "The couplings are from the energies of collinear orders, with the relaxed crystal held. 13 runs were made, in cells of up to 80 atoms. The k-meshes have 8 to 16 points.", "The model leaves out anisotropy, which can hold a collinear order against a small gain.", "The Curie–Weiss temperature is much rougher than an ordering temperature, and can have the wrong sign where couplings compete.", "A coupling's neighbours are the number of such pairs that an atom of its first site has, on average.", "With the same couplings, quantum spins S would have mean-field and Curie–Weiss temperatures (S + 1)/S times as large as these classical ones.", "With a U the couplings and magnons may still be too strong. Classical spins order too low, which can hide that in the temperature.", "The values leave out spin–orbit coupling.", "The remaining notes are on the crystal's structure and ground state.", "Nearly all the compounds of Po from which the hull is built are copies of like elements' compounds, so a missing competing phase is likelier than usual.", "In our tests on oxides of divalent Mn or Ni, the gap in r²SCAN with a U was mostly too narrow, by up to 1.8 eV.", "r²SCAN+U can choose the wrong magnetic order, or give one to a crystal that really has none."], "caution": "Some of these results are doubtful; see the notes after them.", "structure": {"cell": {"a": 10.236, "b": 5.9, "c": 10.481, "beta": 110.71}, "sites": [["Ba", "4i", 0.1268, 0, 0.379], ["Ba", "4i", 0.2761, 0, 0.8488], ["Ni", "4i", 0.4149, 0, 0.218], ["Po", "2a", 0, 0, 0], ["Po", "2d", 0, 0.5, 0.5], ["O", "4i", 0.2147, 0, 0.0885], ["O", "4i", 0.3777, 0, 0.6159], ["O", "8j", 0.0103, 0.2416, 0.8631], ["O", "8j", 0.1191, 0.2663, 0.6349]], "relaxed_in": "r²SCAN+U (U = 2.4 eV on Ni)", "starting_structure": "a guess, made by putting other elements into another crystal's structure, with its cell estimated from like compounds, by learned potentials and a fit to DFT's volumes"}, "values": {"neel_temperature_K": null, "mean_field_temperature_K": null, "curie_weiss_temperature_K": -116, "model_keeps_the_order": false, "magnon_bandwidth_meV": null, "mean_spins_with_what_they_induce_μB": {"Ni": 2.0}, "chief_couplings": [{"pair": "Ni–Ni", "distance_Å": 5.43, "neighbours": 1, "spins": "parallel", "J_meV": -3.91}, {"pair": "Ni–Ni", "distance_Å": 5.48, "neighbours": 2, "spins": "opposed", "J_meV": -4.43}, {"pair": "Ni–Ni", "distance_Å": 5.54, "neighbours": 1, "spins": "opposed", "J_meV": -0.07}, {"pair": "Ni–Ni", "distance_Å": 5.9, "neighbours": 2, "spins": "parallel", "J_meV": -3.98}, {"pair": "Ni–Ni", "distance_Å": 5.9, "neighbours": 4, "spins": "opposed", "J_meV": -3.5}, {"pair": "Ni–Ni", "distance_Å": 8.02, "neighbours": 2, "spins": "parallel", "J_meV": 2.4}]}, "ground_state": {"method": "r²SCAN+U", "program": "dft", "energy_above_hull_meV_per_atom": 16, "magnetic_order": "antiferromagnetic"}, "notes_on_the_results": {"notes": ["They are fitted to E = −Σ J e·e over pairs of unit vectors, so a positive J favours parallel spins. There are 7 couplings, out to 8.0 Å, which take in those of longer bonds. Of the couplings, 1 is too small to tell from none, and taken as none. The fit misses the energies by 0.00 meV per spin, where those energies span 23 meV per spin.", "All of one atom's couplings add up to: Ni +15.9 meV. In such a sum each counts as positive where it favours this order. In the model, parallel spins lie 23 meV per spin above this order, with the structure held.", "Cooled in UppASD, the model ends in a spiral or canted state, 0.57 meV per spin below this order. That gain is 6.7% of the cooled state's energy. In that state the Ni–Ni pairs at 5.90 Å that are parallel in this order have a mean cosine of −0.98, and the Ni–Ni pairs at 5.90 Å that are opposed in this order have a mean cosine of −0.09.", "In a classical Monte Carlo (UppASD) the cooled state orders at 14 K, against 65 K in mean field. Since that state isn't the collinear order that was calculated, neither of its temperatures is given as a value. In two directions or three the order has next to no stiffness against a slow twist, since its couplings are weak there, or cancel. The Monte Carlo's figure then rests on what little holds the order together, and on the shape of the sample that was simulated, so it isn't given as a value. Whether and where the real crystal orders would also depend on quantum fluctuations and on the anisotropy, which is left out.", "The remaining notes are on the crystal's structure and ground state.", "The crystal's relaxation began in space group R-3m with 20 atoms in the primitive cell, and didn't keep that symmetry.", "The crystal lies 16 meV per atom above another structure of this formula, one built by analogy with a form of Ba₂NiUO₆, in space group Fm-3m."]}, "run_times": {"this_property": ["r²SCAN+U single point, 13 runs (spin-polarised): from 29 s (40 atoms, 16 k-points) to 3.6 min (80 atoms, 8 k-points) on 16 vCPUs, summing to 28 min.", "UppASD, classical Heisenberg Monte Carlo temperature scan with the model's ground state (4 spins and 24 couplings per cell, supercells of some thousands of spins): 37 s on 16 vCPUs (AMD EPYC).", "Together these used 7.7 vCPU-hours."]}}